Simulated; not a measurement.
{"formula": "BaCrIO6", "space_group": "P312", "property": "relaxed structure and formation energy", "method": {"name": "r²SCAN", "program": "dft", "known_error": "On oxides and halides in our tests, it missed measured formation enthalpies by 0.07 eV per atom and volumes by 1% on average. Its competing phases and elements may have used any of our builds. Put on one zero, their energies agreed within 0.13 meV per atom in nine of ten, but about one magnetic run in fifty ended in another state."}, "notes": ["A learned potential took the relaxation's first steps, and DFT finished it. No distortion of lower symmetry was looked for, except any that an order of spins or orbitals brings, so the crystal may be unstable against one.", "The values with spin–orbit coupling rest on a further run, with no atom moved and the spins started along c. All the others leave it out.", "The hull is built from a list of measured and predicted phases of these elements, in the same method. Most of those were relaxed by a learned potential and then loosely by DFT, which in a few left the potential's cell as it was.", "In our tests the cohesive energies of 22 transition metals missed by 0.4 eV per atom on average, and a compound carries its elements' errors in proportion.", "Our list of phases has no other structure of this formula, so none was compared.", "Its gap is called direct or indirect in the zone of the magnetic cell, which is twice as large as the crystal's primitive cell and folds its bands.", "r²SCAN can choose the wrong magnetic order, or give one to a crystal that really has none."], "caution": "Some of these results are doubtful; see the notes after them.", "structure": {"cell": {"a": 5.171, "c": 5.796}, "sites": [["Ba", "1a", 0, 0, 0], ["Cr", "1d", "1/3", "2/3", 0.5], ["I", "1f", "2/3", "1/3", 0.5], ["O", "6l", 0.3876, 0.0131, 0.6855]], "relaxed_in": "r²SCAN", "before_relaxation": {"source": "a calculated one from the Alexandria database", "space_group": "P312", "cell": {"a": 5.262, "c": 5.836}, "sites": [["Ba", "1a", 0, 0, 0], ["Cr", "1d", "1/3", "2/3", 0.5], ["I", "1f", "2/3", "1/3", 0.5], ["O", "6l", 0.3899, 0.016, 0.6873]]}}, "values": {"formation_energy_eV_per_atom": -1.715, "energy_above_hull_meV_per_atom": 85, "cohesive_energy_eV_per_atom": 4.36, "band_gap_eV": 1.88, "gap_is_direct": false, "least_direct_gap_eV": 1.98, "density_g_per_cm3": 5.1, "volume_Å3_per_atom": 14.92, "magnetic_order": "antiferromagnetic", "kind_of_order_is_decided_in_this_method": true, "net_moment_μB_per_formula_unit": 0.0, "formation_energy_with_spin_orbit_eV_per_atom": -1.705, "band_gap_with_spin_orbit_eV": 1.88, "dimensions_of_bonding": 3, "is_polar": false, "nearest_neighbours_Å": {"I–O": 1.9, "Cr–O": 1.99, "Ba–O": 2.69}, "neighbours": {"Ba": "6 O at 2.69 Å [BaO₆ octahedron, angles 79 to 103°]", "Cr": "6 O at 1.99 Å [CrO₆ octahedron, angles 77 to 98°]", "I": "6 O at 1.90 Å [IO₆ octahedron, angles 82 to 97°]", "O": "1 I at 1.90 Å, 1 Cr at 1.99 Å (I–O–Cr 101°) and 1 Ba at 2.69 Å"}, "lowest_mixture_of_other_formulas": [{"formula": "BaCrO4", "space_group": "Pnma", "share_of_atoms": 0.545, "formation_energy_eV_per_atom": -2.583, "structure_is_from": "the Materials Project"}, {"formula": "Cr(IO3)3", "space_group": "P6_3", "share_of_atoms": 0.263, "formation_energy_eV_per_atom": -0.698, "structure_is_by_analogy": true}, {"formula": "Ba(IO3)2", "space_group": "C2/c", "share_of_atoms": 0.182, "formation_energy_eV_per_atom": -1.139, "structure_is_from": "the Materials Project"}, {"formula": "I2", "share_of_atoms": 0.01}], "energy_above_that_mixture_meV_per_atom": 85}, "notes_on_the_results": {"notes": ["Through its 6 O, Ba shares corners with 6 Cr and 6 I. Through its 6 O, Cr shares edges with 3 I, and corners with 6 Ba. Through its 6 O, I shares edges with 3 Cr, and corners with 6 Ba.", "The formation energy is relative to bcc Ba, antiferromagnetic bcc Cr, solid I₂ and O₂ molecules.", "The relaxed crystal is itself among the listed phases, one from Alexandria.", "A non-collinear magnetic order, of which none was calculated, is likely to be lower.", "Without a U, the gap in r²SCAN of a compound with moments on an open d shell can be several times too narrow."]}, "run_times": {"relaxation_and_ground_state": ["The learned potential PET-OMat, first guess at the structure, which DFT may not use (9 atoms): 12 s on 4 vCPUs (AMD EPYC).", "r²SCAN single point, 10 runs: from 6 s (9 atoms, 81 k-points, light settings) to 54 s (9 atoms, 8×8×8 k-mesh, spin-polarised) on 4 vCPUs (Intel Xeon), summing to 3.4 min.", "r²SCAN single point (18 atoms, 256 k-points, spin-polarised): 28 s on 16 vCPUs (AMD EPYC).", "r²SCAN relaxation (9 atoms, 81 k-points, spin-polarised, 6 steps): 19 s on 4 vCPUs (Intel Xeon).", "r²SCAN relaxation (18 atoms, 36 k-points, spin-polarised, 4 steps): 10 s on 16 vCPUs (AMD EPYC).", "r²SCAN single point with band energies, 2 runs (18 atoms, 256 k-points, spin-polarised): 27 s (bands at 15 k-points) and 31 s (bands at 78 k-points) on 16 vCPUs (AMD EPYC).", "r²SCAN single point with band energies (18 atoms, 24 k-points, bands at 11 k-points, spin-polarised): 27 s on 4 vCPUs (Intel Xeon).", "r²SCAN+SOC single point with band energies (18 atoms, 24 k-points, bands at 11 k-points): 47 s on 16 vCPUs (Intel Xeon).", "Together these used 56 vCPU-minutes."]}}